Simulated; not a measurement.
{"formula": "Mg3Ag12In", "space_group": "P4/mmm", "property": "relaxed structure and formation energy", "method": {"name": "r²SCAN", "program": "dft", "known_error": "On alloys and other crystals with few anions or none in our tests, it missed measured formation enthalpies by 0.05 eV per atom and volumes by 1.5% on average. Its competing phases and elements may have used any of our builds. Put on one zero, their energies agreed within 0.13 meV per atom in nine of ten, but about one magnetic run in fifty ended in another state."}, "notes": ["A learned potential took the relaxation's first steps, and DFT finished it. No distortion of lower symmetry was looked for, except any that an order of spins or orbitals brings, so the crystal may be unstable against one.", "The hull is built from a list of measured and predicted phases of these elements, in the same method. Most of those were relaxed by a learned potential and then loosely by DFT, which in a few left the potential's cell as it was.", "In our tests the cohesive energies of 22 transition metals missed by 0.4 eV per atom on average, and a compound carries its elements' errors in proportion.", "The states at the Fermi level are averaged over about 0.1 eV.", "A label such as Mg1 counts that element's sites, in the structure's order.", "The formation energy is relative to hcp Mg, fcc Ag and tetragonal In.", "Our list of phases has no other structure of this formula, so none was compared."], "structure": {"cell": {"a": 4.149, "c": 16.447}, "sites": [["Mg", "1a", 0, 0, 0], ["Mg", "2g", 0, 0, 0.247], ["Ag", "1c", 0.5, 0.5, 0], ["Ag", "1d", 0.5, 0.5, 0.5], ["Ag", "2h", 0.5, 0.5, 0.2473], ["Ag", "4i", 0, 0.5, 0.1233], ["Ag", "4i", 0, 0.5, 0.3711], ["In", "1b", 0, 0, 0.5]], "relaxed_in": "r²SCAN", "before_relaxation": {"source": "a calculated one from the Alexandria database", "space_group": "P4/mmm", "cell": {"a": 4.139, "c": 17.04}, "sites": [["Mg", "1a", 0, 0, 0], ["Mg", "2g", 0, 0, 0.249], ["Ag", "1c", 0.5, 0.5, 0], ["Ag", "1d", 0.5, 0.5, 0.5], ["Ag", "2h", 0.5, 0.5, 0.2483], ["Ag", "4i", 0, 0.5, 0.1242], ["Ag", "4i", 0, 0.5, 0.3716], ["In", "1b", 0, 0, 0.5]]}}, "values": {"formation_energy_eV_per_atom": -0.106, "energy_above_hull_meV_per_atom": 5, "cohesive_energy_eV_per_atom": 2.73, "band_gap_eV": 0.0, "states_at_fermi_level_per_eV_per_atom": 0.27, "unenhanced_sommerfeld_coefficient_mJ_per_K2_per_mol_of_atoms": 0.64, "density_g_per_cm3": 8.69, "volume_Å3_per_atom": 17.7, "magnetic_order": "none", "dimensions_of_bonding": 3, "is_polar": false, "nearest_neighbours_Å": {"Ag–Ag": 2.9, "Mg–Ag": 2.9, "Ag–In": 2.93}, "neighbours": {"Mg1 and Mg2": "12 Ag at 2.90 to 2.93 Å [cuboctahedron]", "Ag1 and Ag3": "8 Ag at 2.90 to 2.91 Å and 4 Mg at 2.93 Å [cuboctahedron]", "Ag2": "4 In at 2.93 Å and 8 Ag at 2.97 Å [cuboctahedron]", "Ag4": "4 Mg (2 at 2.90 and 2 at 2.91 Å) and 8 Ag (2 at 2.90, 2 at 2.91 and 4 at 2.93 Å) [cuboctahedron]", "Ag5": "8 Ag (2 at 2.91, 4 at 2.93 and 2 at 2.97 Å), 2 Mg at 2.91 Å and 2 In at 2.97 Å [cuboctahedron]", "In": "12 Ag (4 at 2.93 and 8 at 2.97 Å) [cuboctahedron]"}, "lowest_mixture_of_other_formulas": [{"formula": "MgAg3", "space_group": "Cmcm", "share_of_atoms": 0.75, "formation_energy_eV_per_atom": -0.13, "structure_is_by_analogy": true}, {"formula": "Ag3In", "space_group": "Pmmn", "share_of_atoms": 0.25, "formation_energy_eV_per_atom": -0.054, "structure_is_by_analogy": true}], "energy_above_that_mixture_meV_per_atom": 5}, "notes_on_the_results": {"notes": ["The relaxed crystal is itself among the listed phases, one from Alexandria.", "No lower state came from starting with parallel spins."]}, "run_times": {"relaxation_and_ground_state": ["The learned potential PET-MAD, first guess at the structure, which DFT may not use (16 atoms): 11 s on 4 vCPUs (Intel Xeon).", "r²SCAN single point, 4 runs (16 atoms): from 15 s (32 k-points, spin-polarised) to 34 s (144 k-points, spin-polarised, light settings) on 4 vCPUs (Intel Xeon), summing to 92 s.", "r²SCAN single point (16 atoms, 768 k-points): 26 s on 16 vCPUs (Intel Xeon).", "r²SCAN relaxation (16 atoms, 243 k-points, 6 steps): 20 s on 16 vCPUs (Intel Xeon).", "r²SCAN single point with band energies (16 atoms, 196 k-points, bands at 102 k-points): 23 s on 16 vCPUs (Intel Xeon).", "Together these used 25 vCPU-minutes."]}}